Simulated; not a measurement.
{"material": "amorphous Y₂O₃", "defect": "Au in place of Y", "method": "These results are calculated by density functional theory, in the hybrid HSE06 unless a key names another functional. The film is modelled by 6 periodic cells, with no surface, which were chosen from 12 for a low energy and a wide gap. First the learned potential PET-MAD-S 1.6 quenched them from the melt at about 600 K/ps, with springs to keep hot anions from pairing. r²SCAN then aged each by keeping whichever of over 100 local disturbances lowered it, and r²SCAN+rVV10 relaxed it to zero stress. Plain r²SCAN then relaxed its atoms once more. Each site is a random Y atom of a cell. The film only relaxes about the defect, and isn't melted or annealed with it, so an impurity that was there during growth may be bonded otherwise. Our plane-wave PAW DFT code relaxed each charge at fixed volume and spin, first in r²SCAN (500 eV) from distorted starts and from the neighbouring charges' structures, and then in HSE06 (450 eV) from the best of those, at the k-point (¼, ¼, ¼), with Γ too for the band edges. Spin–orbit coupling and zero-point motion are left out. Charged cells have Kumagai and Oba's correction, and vertical levels that of Gake et al., both in our own code, with the film's dielectric constants from perturbation theory in r²SCAN, at Γ in one to three of its cells.", "known_error": "In our tests, mostly on vacancies, H and main-group guests in oxides and nitrides, a site's thermodynamic level in HSE06 moved by 0.05 eV in VASP at the same structures (root mean square), by 0.2 in a cell four times as large, and by 0.2 with 60% more starts, which moved a mean of six sites by 0.1. Most hardly moved, and a few by 1 eV or more. Those starts moved HSE06's vertical levels by 0.4 eV, and formation energies in both HSE06 and r²SCAN by 0.2, apart from two sites in Si₃N₄. Where we compared them, HSE06's gaps of such cells lay from about 1.5 eV under measured ones (SiO₂ and AlN) to about 1 over (Nb₂O₅), so whether a level near an edge is in a real film's gap isn't settled.", "check_against_measurements": "In HSE06, eleven vertical levels in amorphous oxides were 0.9 eV from measured absorption, photoemission and detrapping energies (root mean square), which misses our bar of 0.6, though an absorption also has the attraction that these leave out. The error in a change was 1.2 eV, against 2.1 for predicting none. HSE06's thermodynamic levels in two silicate glasses failed against redox potentials in melts: under 80% of pairs were in order, and changes were worse than predicting none. A melt compensates each charge and these cells don't, and the errors follow the defect's charge, by about 1 eV for each unit.", "definitions": "A level is the Fermi level at which two relaxed charges are equal in energy, whatever barrier lies between them. A vertical level keeps the atoms of its first charge, and has no attraction between electron and hole. Each method's edges are its own highest filled and lowest empty levels of the same cell with nothing added. They can be tail states, and they and the film's own traps can lie on the miscoordinated atoms that a fast quench leaves. U is the level at which a charge gains an electron less that at which it loses one. It is given only at sites where every carrier is on or beside the defect, and the spin on the Au changes in both steps with no bond between anions made or broken, so its mean needn't be the difference of the mean levels. A carrier counts as spread if under about half of it lies in a sphere of 15 atoms' volume. So small a cell can't hold a shallow, hydrogen-like state. A state with no unpaired electron is spin-restricted. Each method has its own state of each charge, which is the lowest that it found, except that one with a spread carrier has to be 0.7 eV lower to count, and one with a carrier trapped elsewhere 0.5 eV. Charges that weren't tried can be lower, as the film itself can trap further carriers. A bond is any contact within 0.45 Å of the covalent radii's sum that no third atom bridges at over 80°. Formation energies have the Fermi level at the method's own valence edge, and exchange atoms with fcc Au and hcp Y. They leave out what the glass itself gained, where undoing the defect shows a gain. If the Au held all the change, its formal valence would be the charge plus 3. An atom's spin or share is that in its Voronoi cell.", "charges_tried": ["+1", "0", "−1", "−2"], "site": "1 of 6", "place_angstrom": [0.02, 1.93, 3.84], "bonds_of_the_Y_that_was_there_in_r2scan": "O at 2.16, O at 2.18, O at 2.23, O at 2.23, O at 2.32, O at 2.34 Å", "the_host_cells_atoms_by_number_of_bonds_in_r2scan": {"O": {"3": 5, "4": 50, "5": 8}, "Y": {"5": 7, "6": 25, "7": 10}}, "structure_before_relaxing_made_from_the_r2scan_host": {"lattice_angstrom": [[11.447, -0.63, -0.244], [-0.638, 11.466, -0.022], [-0.244, -0.023, 11.673]], "positions_angstrom": {"O1": [-1.3, 8.05, 9.41], "O2": [4.0, 6.81, 1.07], "O3": [8.8, 2.86, 5.85], "O4": [5.78, 7.63, 10.73], "O5": [1.81, 8.59, 10.9], "O6": [0.43, 0.44, 5.36], "O7": [6.65, 5.48, 5.06], "O8": [5.07, 10.52, 9.45], "O9": [8.83, 3.55, 8.6], "O10": [-0.7, 9.16, 1.56], "O11": [3.19, 5.46, 10.07], "O12": [2.24, 10.98, 5.9], "O13": [8.28, -0.29, 6.14], "O14": [6.26, 0.09, 3.66], "O15": [3.52, 0.38, 0.17], "O16": [0.03, 3.44, 5.48], "O17": [-0.06, -0.43, 8.0], "O18": [3.64, 8.21, 5.31], "O19": [1.57, 3.21, 3.0], "O20": [1.84, 8.87, 2.62], "O21": [0.8, 0.23, 2.47], "O22": [4.72, 2.77, 2.0], "O23": [3.01, 5.08, 6.77], "O24": [7.94, 8.95, 0.89], "O25": [8.37, 0.71, 9.54], "O26": [5.53, 4.9, 7.53], "O27": [2.99, 2.26, 8.83], "O28": [9.39, 0.52, 3.33], "O29": [6.64, 1.1, 11.92], "O30": [5.51, 8.12, 3.34], "O31": [0.7, 2.22, -0.08], "O32": [1.08, 6.11, 1.84], "O33": [-0.35, 8.97, 4.67], "O34": [5.81, 2.56, 5.43], "O35": [0.27, 5.18, 10.81], "O36": [4.89, 10.85, 6.35], "O37": [9.27, 5.97, 3.02], "O38": [9.59, -0.06, 0.45], "O39": [6.35, 5.49, 1.85], "O40": [11.61, 1.63, 8.48], "O41": [9.11, 3.28, -0.02], "O42": [0.09, 5.55, 8.01], "O43": [2.23, 10.83, 8.69], "O44": [5.15, 9.82, 0.6], "O45": [5.81, 1.82, 8.56], "O46": [5.98, 4.23, 10.79], "O47": [6.59, 8.0, 6.32], "O48": [10.36, 3.0, 2.43], "O49": [-0.21, 10.53, -0.76], "O50": [1.36, 8.22, 7.58], "O51": [3.91, 5.42, 4.12], "O52": [2.92, 2.34, 5.83], "O53": [8.22, 9.22, 4.02], "O54": [7.69, 6.01, 8.68], "O55": [8.14, 9.51, 9.65], "O56": [3.49, 0.3, 3.05], "O57": [7.76, 3.11, 3.06], "O58": [9.33, 6.18, -0.13], "O59": [0.42, 6.11, 4.71], "O60": [4.09, 7.62, 8.34], "O61": [9.28, 5.51, 5.91], "O62": [2.62, 3.92, 0.46], "O63": [9.37, 8.07, 6.42], "Y64": [1.16, 10.48, 4.11], "Y65": [1.22, 10.2, 0.86], "Y66": [7.77, 1.39, 4.68], "Y67": [0.34, 4.14, 1.16], "Y68": [1.62, 0.89, 7.28], "Y69": [4.86, 6.48, 6.02], "Y70": [3.28, 9.46, 7.07], "Y71": [6.36, 11.52, 7.91], "Y72": [11.13, 6.74, 6.16], "Y73": [5.57, 5.92, 9.46], "Y74": [9.8, 5.29, 9.64], "Y75": [4.41, 0.82, 4.96], "Y76": [7.59, 4.46, 6.9], "Y77": [2.62, 1.95, 1.62], "Y78": [8.35, 4.93, 1.28], "Y79": [1.99, 4.41, 4.89], "Y80": [5.32, 0.27, 1.66], "Y81": [4.69, 4.58, 0.61], "Y82": [-2.12, 10.66, 2.46], "Y83": [8.75, 1.7, 1.48], "Y84": [0.39, 9.52, 9.13], "Y85": [10.55, 3.02, 7.24], "Y86": [8.13, 7.09, 4.72], "Y87": [9.85, 4.14, 4.25], "Y88": [2.1, 6.53, 0.02], "Y89": [10.53, 0.22, 10.05], "Y90": [3.43, 7.42, 3.22], "Y91": [7.4, 2.61, 10.11], "Y92": [9.57, 10.1, 5.76], "Y93": [6.12, 7.79, 1.3], "Y94": [7.08, 10.56, -0.57], "Y95": [2.21, 6.3, 8.28], "Y96": [4.32, 3.16, 7.29], "Y97": [4.16, 0.7, 9.82], "Y98": [1.54, 3.42, 10.1], "Y99": [4.05, 8.82, 10.4], "Y100": [8.08, 8.0, 8.1], "Y101": [6.09, 9.63, 4.83], "Y102": [5.78, 4.07, 3.63], "Y103": [9.33, 8.27, 11.15], "Y104": [-0.12, 7.55, 2.96], "Au105": [0.02, 1.93, 3.84]}}, "gap_in_hse06_ev": 5.4, "gap_in_r2scan_ev": 4.39, "levels": [{"charges": "+1/0", "above_valence_edge_in_hse06_ev": 0.74, "below_conduction_edge_in_hse06_ev": 4.66, "above_valence_edge_in_r2scan_ev": 0.23}, {"charges": "0/−1", "above_valence_edge_in_hse06_ev": 2.93, "below_conduction_edge_in_hse06_ev": 2.47, "above_valence_edge_in_r2scan_ev": 2.22}, {"charges": "−1/−2", "above_valence_edge_in_hse06_ev": 2.23, "below_conduction_edge_in_hse06_ev": 3.17, "above_valence_edge_in_r2scan_ev": 1.5}, {"charges": "0/−2", "above_valence_edge_in_hse06_ev": 2.58, "below_conduction_edge_in_hse06_ev": 2.82, "above_valence_edge_in_r2scan_ev": 1.86}], "vertical_levels": [{"from_charge": "+1", "to_charge": "0", "above_valence_edge_in_hse06_ev": 1.96, "below_conduction_edge_in_hse06_ev": 3.45}, {"from_charge": "0", "to_charge": "+1", "above_valence_edge_in_hse06_ev": -0.23, "below_conduction_edge_in_hse06_ev": 5.63, "notes_on_hse06": ["Here it lies within the valence band."]}, {"from_charge": "0", "to_charge": "−1", "above_valence_edge_in_hse06_ev": 4.68, "below_conduction_edge_in_hse06_ev": 0.72}, {"from_charge": "−1", "to_charge": "0", "above_valence_edge_in_hse06_ev": 1.06, "below_conduction_edge_in_hse06_ev": 4.34}, {"from_charge": "−1", "to_charge": "−2", "above_valence_edge_in_hse06_ev": 4.07, "below_conduction_edge_in_hse06_ev": 1.34}, {"from_charge": "−2", "to_charge": "−1", "above_valence_edge_in_hse06_ev": 0.65, "below_conduction_edge_in_hse06_ev": 4.76}], "u_by_charge_in_hse06_ev": {"0": 2.19, "−1": -0.7}, "states_in_hse06": [{"charge": "+1", "unpaired_electrons": 1, "carriers": "on or beside the defect", "lowest_of_the_charges_tried_at_fermi_levels": "below 0.74 eV", "formation_energy_in_r2scan_ev": 8.71, "correction_included_in_hse06_ev": 0.13, "bonds_of_the_added_Au": "O at 1.96, O at 1.97, O at 1.98, O at 2.00, O at 2.36 Å", "atoms_with_most_spin": [{"atom": "O16", "spin": 0.55, "from_the_added_atom_angstrom": 2.4, "bonds": "Y at 2.24, Y at 2.34, Au at 2.36, Y at 2.52, Y at 2.93 Å"}, {"atom": "Au105", "spin": 0.24}], "other_minima": [{"uncorrected_energy_over_this_in_hse06_ev": -0.15, "unpaired_electrons": 1, "carriers": "some trapped elsewhere in the film"}], "unpaired_electrons_tried_in_either_method": [1, 3], "starts": {"HSE06": 4, "r²SCAN": 18}, "largest_force_ev_per_angstrom": 0.033, "relaxed_positions_of_atoms_that_moved_over_0.15_angstrom": {"O1": [-1.31, 8.15, 9.28], "O2": [3.96, 6.68, 1.14], "O5": [1.79, 8.38, 10.84], "O6": [0.47, 0.53, 4.98], "O8": [5.21, 10.56, 9.49], "O10": [-0.7, 9.06, 1.42], "O11": [3.22, 5.28, 10.07], "O16": [0.29, 3.1, 5.86], "O17": [0.16, -0.43, 7.64], "O19": [1.54, 2.93, 3.33], "O21": [0.96, 0.01, 2.21], "O27": [2.97, 2.1, 8.76], "O28": [9.52, 0.46, 3.52], "O32": [0.8, 5.99, 1.67], "O34": [5.94, 2.55, 5.54], "O35": [0.28, 5.07, 10.6], "O41": [9.18, 3.23, 0.17], "O42": [-0.02, 5.62, 7.88], "O43": [2.54, 10.39, 8.97], "O46": [6.17, 4.34, 10.98], "O48": [10.49, 2.8, 2.5], "O52": [3.1, 2.4, 5.82], "O58": [9.26, 6.17, -0.31], "O59": [0.34, 5.97, 4.67], "O61": [9.21, 5.57, 5.77], "Y64": [1.25, 10.47, 3.99], "Y65": [1.23, 10.04, 0.73], "Y67": [0.1, 4.08, 0.94], "Y68": [1.49, 1.19, 6.96], "Y74": [9.83, 5.42, 9.49], "Y77": [2.48, 1.83, 1.68], "Y78": [8.2, 5.01, 1.11], "Y82": [-2.01, 10.61, 2.38], "Y84": [0.41, 9.58, 8.97], "Y85": [10.5, 3.03, 7.4], "Y92": [9.61, 10.11, 5.56], "Y98": [1.64, 3.31, 10.14], "Y99": [3.96, 8.88, 10.25], "Y100": [8.06, 8.1, 7.97], "Au105": [-0.14, 2.0, 3.82]}}, {"charge": "0", "unpaired_electrons": 0, "carriers": "on or beside the defect", "lowest_of_the_charges_tried_at_fermi_levels": "above 0.74 eV and below 2.58 eV", "formation_energy_in_r2scan_ev": 8.94, "bonds_of_the_added_Au": "O at 1.96, O at 1.99, O at 2.00, O at 2.00 Å", "unpaired_electrons_tried_in_either_method": [0, 2], "starts": {"HSE06": 1, "r²SCAN": 16}, "largest_force_ev_per_angstrom": 0.04, "relaxed_positions_of_atoms_that_moved_over_0.15_angstrom": {"O1": [-1.31, 8.16, 9.29], "O2": [3.97, 6.67, 1.15], "O3": [8.98, 2.91, 5.89], "O5": [1.8, 8.35, 10.83], "O6": [0.45, 0.54, 4.89], "O8": [5.21, 10.56, 9.5], "O10": [-0.71, 9.03, 1.42], "O11": [3.22, 5.29, 10.08], "O16": [0.52, 3.12, 6.17], "O17": [0.17, -0.4, 7.61], "O19": [1.46, 3.0, 3.26], "O21": [1.03, -0.05, 2.16], "O27": [2.96, 2.12, 8.76], "O28": [9.46, 0.46, 3.49], "O32": [0.85, 6.01, 1.71], "O34": [5.98, 2.54, 5.58], "O35": [0.28, 5.05, 10.67], "O40": [11.56, 1.61, 8.69], "O41": [9.16, 3.22, 0.16], "O42": [-0.03, 5.69, 7.96], "O43": [2.55, 10.39, 8.98], "O46": [6.15, 4.33, 10.98], "O48": [10.4, 2.85, 2.49], "O52": [3.17, 2.4, 5.78], "O58": [9.25, 6.18, -0.29], "O59": [0.32, 5.95, 4.7], "O61": [9.21, 5.58, 5.8], "Y64": [1.26, 10.48, 3.98], "Y65": [1.23, 10.01, 0.72], "Y66": [7.83, 1.43, 4.83], "Y67": [0.17, 4.07, 1.03], "Y68": [1.48, 1.27, 6.93], "Y74": [9.85, 5.41, 9.51], "Y77": [2.47, 1.81, 1.71], "Y78": [8.22, 5.0, 1.13], "Y79": [2.0, 4.29, 5.04], "Y82": [-1.99, 10.62, 2.38], "Y83": [8.66, 1.66, 1.61], "Y84": [0.4, 9.61, 8.95], "Y85": [10.58, 3.04, 7.43], "Y88": [2.12, 6.37, 0.05], "Y89": [10.53, 0.28, 10.22], "Y92": [9.63, 10.13, 5.55], "Y98": [1.64, 3.29, 10.18], "Y99": [3.96, 8.87, 10.25], "Y100": [8.07, 8.09, 7.97], "Au105": [-0.21, 2.01, 3.73]}}, {"charge": "−1", "unpaired_electrons": 1, "carriers": "on or beside the defect", "formation_energy_in_r2scan_ev": 11.16, "correction_included_in_hse06_ev": 0.04, "bonds_of_the_added_Au": "O at 2.08, O at 2.08, O at 2.18, O at 2.37 Å", "atoms_with_most_spin": [{"atom": "Au105", "spin": 0.48}, {"atom": "O6", "spin": 0.18, "from_the_added_atom_angstrom": 2.2, "bonds": "Au at 2.18, Y at 2.19, Y at 2.26, Y at 2.31 Å"}, {"atom": "O48", "spin": 0.15, "from_the_added_atom_angstrom": 2.4, "bonds": "Y at 2.14, Y at 2.19, Y at 2.35, Au at 2.37, Y at 2.52 Å"}], "unpaired_electrons_tried_in_either_method": [1], "starts": {"HSE06": 1, "r²SCAN": 16}, "largest_force_ev_per_angstrom": 0.04, "relaxed_positions_of_atoms_that_moved_over_0.15_angstrom": {"O2": [4.05, 6.66, 1.11], "O6": [0.36, 0.51, 4.97], "O8": [5.19, 10.58, 9.51], "O11": [3.08, 5.38, 10.0], "O16": [0.4, 3.23, 6.03], "O17": [0.15, -0.38, 7.69], "O21": [1.01, 0.02, 2.19], "O40": [11.54, 1.66, 8.64], "O41": [8.96, 3.27, -0.02], "O43": [2.54, 10.4, 8.98], "O46": [5.78, 4.13, 10.67], "O48": [10.2, 3.34, 2.31], "O52": [3.11, 2.41, 5.75], "Y65": [1.24, 10.06, 0.76], "Y68": [1.4, 1.3, 6.87], "Y77": [2.51, 1.81, 1.7], "Y78": [8.48, 4.93, 1.37], "Y84": [0.39, 9.62, 9.0], "Y85": [10.54, 3.07, 7.42], "Y89": [10.53, 0.32, 10.21], "Y99": [3.97, 8.91, 10.27], "Au105": [-0.25, 2.08, 3.6]}}, {"charge": "−2", "unpaired_electrons": 0, "carriers": "on or beside the defect", "lowest_of_the_charges_tried_at_fermi_levels": "above 2.58 eV", "formation_energy_in_r2scan_ev": 12.66, "correction_included_in_hse06_ev": 0.29, "bonds_of_the_added_Au": "O at 2.02, O at 2.02, Y at 3.17 Å", "unpaired_electrons_tried_in_either_method": [0, 2], "starts": {"HSE06": 1, "r²SCAN": 12}, "largest_force_ev_per_angstrom": 0.018, "relaxed_positions_of_atoms_that_moved_over_0.15_angstrom": {"O2": [4.12, 6.67, 1.05], "O3": [8.95, 2.92, 5.87], "O5": [1.82, 8.42, 10.87], "O6": [0.39, 0.33, 5.05], "O8": [5.19, 10.58, 9.52], "O10": [-0.68, 8.97, 1.48], "O11": [3.11, 5.35, 10.0], "O16": [0.53, 3.09, 6.14], "O17": [0.12, -0.34, 7.81], "O18": [3.54, 8.1, 5.28], "O19": [1.4, 3.15, 3.09], "O21": [0.98, -0.05, 2.21], "O22": [4.77, 2.7, 2.12], "O32": [1.51, 6.12, 2.01], "O33": [-0.21, 8.8, 4.59], "O34": [6.0, 2.54, 5.49], "O37": [9.06, 6.25, 3.13], "O40": [11.46, 1.72, 8.75], "O41": [9.0, 3.19, 0.09], "O43": [2.55, 10.4, 8.96], "O48": [10.43, 4.52, 2.14], "O52": [3.17, 2.38, 5.75], "O57": [7.96, 3.14, 3.11], "O58": [9.18, 6.21, -0.29], "O59": [0.34, 5.9, 4.83], "Y65": [1.23, 9.99, 0.79], "Y67": [0.44, 4.17, 1.29], "Y68": [1.45, 1.2, 6.82], "Y77": [2.45, 1.75, 1.7], "Y78": [8.48, 5.01, 1.31], "Y79": [1.99, 4.26, 4.98], "Y81": [4.75, 4.42, 0.69], "Y82": [-1.98, 10.66, 2.43], "Y88": [2.23, 6.44, 0.02], "Y89": [10.53, 0.3, 10.22], "Y90": [3.39, 7.28, 3.15], "Y99": [3.99, 8.9, 10.28], "Y104": [-0.12, 7.34, 2.9], "Au105": [-0.33, 2.16, 3.48]}}]}